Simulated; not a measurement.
{"formula": "Ni2In3", "space_group": "P-3m1", "property": "pair of antisites", "of": {"defect": "In and Ni on each other's sites", "charge": 0}, "method": {"name": "r²SCAN supercell, relaxed in a fixed cell", "program": "dft", "known_error": "It wasn't checked against measurement; in seven tests a larger cell changed it by up to 0.34 eV, and may change it by more where the two atoms aren't neighbours or leave their sites."}, "notes": ["Two nearby atoms of unlike elements, from among In and Ni, were exchanged in a supercell of 50 atoms that repeats every 9.3 Å, and all atoms were relaxed in the fixed cell.", "An element's sites are numbered in the order in which the structure lists them."], "structure": {"cell": {"a": 4.384, "c": 5.286}, "sites": [["Ni", "2d", "1/3", "2/3", 0.1413], ["In", "1a", 0, 0, 0], ["In", "2d", "1/3", "2/3", 0.6466]], "relaxed_in": "r²SCAN", "starting_structure": "a measured one from the Crystallography Open Database"}, "values": {"energy_to_exchange_two_nearby_atoms_eV": 2.18}, "ground_state": {"method": "r²SCAN", "program": "dft", "energy_above_hull_meV_per_atom": 0, "magnetic_order": "none"}, "notes_on_the_results": {"notes": ["The cheapest pair is In2–Ni (2.62 Å), whose exchange takes 2.18 eV.", "The mean distance to the atoms that were nearest to each site goes from 2.72 to 2.74 Å with Ni on In2's site and from 2.69 to 2.86 Å with In on Ni's site.", "A learned potential (PET-OMat) gave DFT its first guesses, and found no other low minimum by pushing the atoms around this pair, leaving aside any in which it goes back. Also relaxed: In1–Ni (2.64 Å), 0.10 eV higher; In2–Ni (2.67 Å), 0.20 eV higher; In2–Ni (2.77 Å), 0.25 eV higher."]}, "run_times": {"this_property": ["The learned potential PET-OMat, relaxations of a supercell with an antisite pair (50 atoms, 4 defect positions): 35 s on 16 vCPUs (AMD EPYC).", "r²SCAN relaxation in a fixed cell, 5 runs (50 atoms, 3×3×3 k-mesh): from 7.0 min to 19 min (both of those: 4 steps) on 16 vCPUs, summing to 60 min.", "r²SCAN single point, 11 runs: from 41 s (5 atoms, 1,750 k-points) to 63 min (50 atoms, 3×3×3 k-mesh, spin-polarised) on 16 vCPUs, summing to 3.4 h.", "r²SCAN single point (5 atoms, 270 k-points): 8 s on 4 vCPUs (Intel Xeon).", "Together these used 70 vCPU-hours.", "Its runs, timed or not, include those on the perfect crystal."]}}